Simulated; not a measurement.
{"material": "amorphous Sb₃₉Se₄₀Te₂₁", "nominal_atomic_percent": {"Sb": 39.0, "Se": 40.0, "Te": 21.0}, "how_its_cells_were_made": "A learned potential (a NEP) cooled 6 melts of about 100 atoms (starting temperature 1200 K) at 0.7 to 2.1 K/ps, under 0.3 GPa, and another, PET-MAD, annealed them. VASP, in r²SCAN+rVV10 without spin, then relaxed each glass's atoms and volume at 0 K. The melts were cooled under a load, which was chosen to bring six trial glasses near their measured densities. So fast a quench leaves more disorder than a real glass has, and the composition may really crystallise or unmix.", "remarks": ["Some of these results are doubtful; see the notes after them."], "cell": "Number 4 of 5. One cell's values scatter about the glass's.", "atoms_in_the_cell": {"Sb": 40, "Se": 41, "Te": 21}, "structure": {"method": "A learned potential's quench, last relaxed in r²SCAN+rVV10 by our DFT code.", "cubic_cell_side_angstrom": 14.87, "positions_angstrom": {"Sb": [[0.93, 10.18, 13.13], [4.86, 8.79, 7.46], [5.05, 14.74, 6.19], [2.4, 0.03, 9.12], [5.88, 13.84, 14.26], [5.71, 12.71, 9.77], [0.41, 14.09, 1.59], [11.36, 14.8, 1.77], [3.15, 13.56, 13.06], [7.47, 9.04, 3.71], [10.07, 3.66, 1.55], [1.62, 2.03, 5.57], [10.69, 14.4, 12.57], [5.03, 10.16, 13.84], [7.4, 6.28, 6.36], [10.09, 2.99, 11.38], [7.44, 7.47, 14.83], [14.82, 5.12, 8.58], [2.52, 9.52, 2.56], [6.3, 2.17, 10.05], [6.84, 3.21, 13.95], [12.36, 3.53, 4.9], [9.43, 2.82, 7.26], [1.57, 7.5, 5.76], [11.24, 7.17, 12.12], [14.31, 2.8, 0.89], [11.16, 7.46, 3.99], [10.77, 11.49, 3.62], [11.97, 8.02, 8.16], [9.54, 10.21, 10.43], [2.96, 2.47, 12.67], [7.22, 13.38, 2.95], [8.32, 12.56, 6.7], [0.5, 10.95, 6.68], [3.88, 0.85, 2.56], [12.87, 0.1, 6.05], [6.05, 4.45, 3.27], [13.83, 3.03, 11.96], [13.74, 14.44, 10.47], [14.11, 8.39, 1.2]], "Se": [[11.57, 9.01, 1.98], [10.96, 4.92, 6.68], [14.8, 1.13, 7.45], [2.63, 10.43, 5.33], [14.04, 7.43, 9.55], [4.98, 12.81, 1.66], [10.01, 7.24, 9.83], [11.49, 1.63, 9.12], [13.4, 9.72, 13.95], [1.88, 12.01, 14.83], [0.5, 0.81, 14.36], [6.56, 10.44, 8.62], [8.59, 10.85, 2.17], [0.84, 12.87, 10.2], [9.74, 13.75, 4.85], [12.17, 4.42, 10.49], [10.22, 2.41, 3.83], [1.84, 7.09, 3.21], [6.26, 12.1, 5.06], [4.39, 0.3, 10.88], [14.15, 8.81, 5.86], [14.23, 1.31, 3.04], [8.07, 2.04, 1.13], [13.01, 13.03, 0.94], [6.01, 6.73, 8.51], [7.33, 14.82, 7.75], [8.79, 6.79, 3.07], [7.07, 3.75, 6.33], [3.75, 12.85, 8.01], [4.76, 1.84, 14.73], [0.16, 5.25, 5.96], [5.83, 8.93, 1.55], [12.79, 12.91, 12.3], [5.38, 6.58, 4.68], [6.14, 1.0, 3.84], [11.72, 2.03, 0.1], [7.62, 1.18, 12.05], [0.11, 10.45, 2.5], [8.56, 4.0, 9.48], [1.1, 2.78, 10.53], [7.07, 11.65, 13.33]], "Te": [[2.61, 8.66, 9.22], [2.5, 5.91, 9.53], [3.73, 11.29, 11.42], [9.36, 5.27, 13.21], [6.03, 7.97, 12.43], [9.12, 13.06, 10.69], [3.85, 2.3, 7.36], [2.15, 8.18, 14.65], [3.33, 3.6, 3.28], [14.62, 5.46, 13.19], [9.61, 13.32, 0.07], [12.2, 10.53, 9.45], [13.84, 12.6, 4.86], [2.41, 14.31, 4.68], [9.97, 9.79, 5.7], [1.97, 4.49, 14.5], [12.84, 5.25, 2.73], [9.94, 9.53, 13.13], [5.5, 5.47, 0.61], [11.55, 13.97, 8.41], [4.94, 4.23, 11.51]]}}, "density": {"method": "The volume that VASP's r²SCAN+rVV10 gave after the learned potential's quench.", "known_error": "It was about 4% under the measured density in 32 chalcogenide glasses and films.", "g_per_cm3": 5.45}, "thermal_conductivity": {"method": "Calculated by the harmonic theory of Allen and Feldman, in r²SCAN+rVV10 without spin, by our plane-wave PAW DFT code. That relaxed the cell's atoms again at its volume, to 0.003 eV/Å, and found its force constants by perturbation theory, at 300 eV and Γ. They were interpolated to 4×4×4 wavevectors, with the long-ranged forces of the Born charges. A mode's diffusivity sums its couplings to the others by the heat flux, and we gave that sum's delta function a Gaussian's standard deviation of 0.3 meV, which is four spacings of the lower half of the modes. The modes have Bose–Einstein statistics, and the structure is frozen at every temperature. Anharmonicity, the long free paths of sound waves, any electrons' heat and a film's interfaces are left out.", "known_error": "It usually reads low, and it failed its check on changes. For about 35 chalcogenide glasses and films at room temperature, it gave a median of about 0.75 of the measured value, and 0.6 to 1.15 for eight in ten. Most bulk selenides read about 0.7, as did Ge₂Sb₂Te₅, the best-measured film, while one laboratory's films and two Te-rich glasses mostly read high. It followed the changes among bulk Ge–Ga–Se glasses, but among like tellurides it did worse than assuming none. Other temperatures are unchecked, and many such glasses soften or crystallise below 600 K.", "at_300_k_w_per_m_k": 0.162, "along_x_y_and_z_at_300_k_w_per_m_k": [0.174, 0.158, 0.156], "by_temperature_w_per_m_k": {"100 K": 0.148, "150 K": 0.156, "200 K": 0.16, "250 K": 0.162, "300 K": 0.162, "400 K": 0.163, "500 K": 0.164, "600 K": 0.164}}, "notes_on_the_results": {"remarks": ["2 of the 6 melts showed Bragg peaks at first, and ended amorphous only when cooled again, faster.", "1 of the 6 melts ended with crystallites or stacked layers, and is left out."]}, "run_times": ["r²SCAN+rVV10 relaxation, perturbation theory with a field and Allen–Feldman sums in our DFT code (102 atoms): 3,396 s on 16 vCPUs (AMD EPYC)."]}